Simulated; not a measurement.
{"formula": "TiMo2S4", "space_group": "C2/m", "property": "a calculation that gave no result", "of": {"calculation": "magnetocrystalline anisotropy", "settings": {"functional": "r2SCAN", "self-consistent": false}}, "method": {"name": "magnetocrystalline anisotropy, for the crystal as relaxed in r²SCAN", "program": "dft"}, "notes": ["The remaining notes are on the crystal's structure and ground state.", "Without a U, r²SCAN can turn an insulating sulfide or selenide with moments into a metal, as r²SCAN did GaV₄S₈ in our tests, though most such metals had no gap in HSE06 either.", "r²SCAN can give a metal moments that are too large, or that the real one lacks, and can choose the wrong order."], "caution": "The crystal's structure or ground state is in some doubt; see the notes after the results.", "structure": {"cell": {"a": 13.149, "b": 3.255, "c": 5.978, "beta": 113.11}, "sites": [["Ti", "2a", 0, 0, 0], ["Mo", "4i", 0.2587, 0, 0.3145], ["S", "4i", 0.1113, 0, 0.447], ["S", "4i", 0.3601, 0, 0.0205]], "relaxed_in": "r²SCAN", "starting_structure": "a calculated one from the Materials Project"}, "ground_state": {"method": "r²SCAN", "program": "dft", "energy_above_hull_meV_per_atom": 58, "magnetic_order": "antiferromagnetic"}, "notes_on_the_results": {"notes": ["The anisotropy is not settled, since the spins' response to spin–orbit coupling could not be solved.", "The remaining notes are on the crystal's structure and ground state.", "Learned potentials relaxed some other structures of this formula and put them higher, and DFT didn't calculate them, so one may still be lower."]}, "run_times": {"this_calculation": ["r²SCAN single point with force-theorem magnetic anisotropy, stopped by an error (14 atoms, 180 k-points, spin-polarised): 2.6 min on 16 vCPUs (Intel Xeon)."]}}